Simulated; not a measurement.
{"formula": "AuPCl4", "space_group": "P2_1/c", "property": "orbital make-up of the electronic states", "method": {"name": "r²SCAN+rVV10, with Löwdin's projections of the states", "program": "our DFT code", "known_error": "In our tests on 61 crystals, our DFT code and VASP agreed within 0.05 eV on a centre and 1 point on a share nine times in ten, but another choice of orbitals often changes a share by 10 to 60% of itself, and typically moves a centre by 0.1 eV, or by 0.3 for an early metal's d and 0.7 for a metal's p."}, "notes": ["Our DFT code projects the states on free atoms' orbitals, made orthogonal by Löwdin's method, and our own script averages over energy, so counts and shares are approximate.", "A shell's centre is the mean energy of the middle 80% of its filled states, over all its element's atoms, and its marks are the means around their 10% and 90% points. Its count includes its share of the bonds, so a formally empty shell has one too.", "Energies are from the valence-band top, and states are counted down to −12 eV, or −17 for P 3p and Cl 3p. A shell may have gaps between its marks, so its centre is a mean and needn't be a level. Weight in a distant band can pull a mark far out, and the centre too.", "The shares of the highest filled and the lowest empty state are means over any states that are degenerate with them. Those within 0.3 eV can differ, since a flatter band nearby can outweigh that state.", "These states are calculated without spin–orbit coupling, which would split Au 5d.", "The remaining notes are on the crystal's structure and ground state.", "In a crystal of molecules, the gap in r²SCAN+rVV10 was typically 35 to 45% narrower than by G₀W₀ in our tests.", "With spin–orbit coupling a gap in r²SCAN+rVV10 is usually too narrow, so it needn't be nearer the real one than the gap without."], "caution": "Some of these results are doubtful; see the notes after them.", "structure": {"cell": {"a": 7.231, "b": 14.439, "c": 5.997, "beta": 96.12}, "sites": [["Au", "4e", 0.0437, 0.2355, 0.0247], ["P", "4e", 0.2606, 0.1281, 0.031], ["Cl", "4e", 0.1772, 0.65, 0.9797], ["Cl", "4e", 0.1976, 0.0139, 0.8467], ["Cl", "4e", 0.3457, 0.0765, 0.3363], ["Cl", "4e", 0.4966, 0.1718, 0.9159]], "relaxed_in": "r²SCAN+rVV10", "starting_structure": "a measured one from the Crystallography Open Database"}, "values": {"filled_shells": {"Au 5d": {"electrons_per_atom": 9.5, "centre_eV": -3.5, "lower_mark_eV": -5.3, "upper_mark_eV": -2.0}, "P 3p": {"electrons_per_atom": 2.5, "centre_eV": null, "lower_mark_eV": null, "upper_mark_eV": -3.2}, "Cl 3p": {"electrons_per_atom": 5.3, "centre_eV": -3.77, "lower_mark_eV": -7.0, "upper_mark_eV": -1.6}}, "shares_within_0.3_eV_of_the_valence_band_top_percent": {"Au 5d": 50, "Cl 3p": 22, "P 3p": 5, "the rest": 23}, "shares_within_0.3_eV_of_the_conduction_band_bottom_percent": {"Cl 3p": 34, "P 3p": 21, "Au 5d": 4, "the rest": 40}, "shares_of_the_highest_filled_state_percent": {"Au 5d": 51, "Cl 3p": 20, "P 3p": 5, "the rest": 23}, "shares_of_the_lowest_empty_state_percent": {"P 3p": 42, "Cl 3p": 22, "Au 5d": 4, "the rest": 33}}, "ground_state": {"method": "r²SCAN+rVV10", "program": "our DFT code", "energy_above_hull_meV_per_atom": 0, "magnetic_order": "none"}, "notes_on_the_results": {"notes": ["Part of P 3p lies far down, among the s bands, which pull its lower mark down to −14.5 eV, and can pull its centre too, which comes out at −7.20 eV, so neither is given as a value.", "The rest of the states lies in shells that aren't named, such as most elements' outer s, or in no orbital, as between the atoms. At the conduction-band bottom it is so large that the named shells are a poor description. Most metals' empty p shells aren't projected on, so their neighbours' counts and shares take in part of that weight."]}, "run_times": {"this_property": ["Our DFT code, r²SCAN+rVV10 single point with density of states (24 atoms, 60 k-points, 320-point k-mesh for the density of states): 3.0 min on 16 vCPUs (Intel Xeon)."]}}